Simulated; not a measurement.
{"formula": "In3PaBr7", "space_group": "Cm", "property": "magnetic ground state among collinear orders", "method": {"name": "r²SCAN+rVV10", "program": "dft", "known_error": "On compounds of Ce, Yb and the actinides in our tests, it told rightly whether a magnet has a net moment or is an antiferromagnet in 29 of 41, and gave moments to 30 of 43 that have no magnetic order. Its competing phases and elements may have used any of our builds. Put on one zero, their energies agreed within 0.13 meV per atom in nine of ten, but about one magnetic run in fifty ended in another state."}, "notes": ["The moments are spins alone, and a site's is that within a sphere whose radius is about 0.4 of its atom's shortest bond.", "The values with spin–orbit coupling rest on a further run, with no atom moved and the spins started along c. All the others leave it out.", "Few compounds of Pa have been made, so a missing competing phase is likelier than usual.", "A partly filled 5f shell has several states in r²SCAN, and a calculation can end in one that is up to 0.1 eV per atom above the lowest, with another gap and another ranking of the magnetic orders.", "The moments on protactinium are the spins alone, without the orbital moment, which opposes the spin and is usually as large or larger. The real moments on protactinium, and their order, may be quite different, or they may vanish.", "r²SCAN puts the filled 5f levels of protactinium too high and the empty ones too low, so the real gap may be much wider than r²SCAN's, as it was by 1.5 to 2 eV in our tests of three dioxides.", "With spin–orbit coupling a gap in r²SCAN+rVV10 is usually too narrow, so it needn't be nearer the real one than the gap without."], "caution": "Some of these results are doubtful; see the notes after them.", "values": {"magnetic_order": "ferromagnetic", "kind_of_order_is_decided_in_this_method": false, "net_moment_μB_per_formula_unit": 1.0, "magnetisation_T": 0.03, "site_moments_μB": {"Pa": 0.96}, "with_spin_orbit": {"sizes_of_spin_moments_μB": {"Pa": 0.88}, "net_spin_moment_μB_per_formula_unit": 0.93}, "without_it_on_the_same_k_points": {"sizes_of_spin_moments_μB": {"Pa": 0.96}, "net_spin_moment_μB_per_formula_unit": 1.0}, "list_of_orders": [{"order": "spins opposed in half of the Pa–Pa pairs at 7.37 Å and half at 8.59 Å", "energy_meV_per_magnetic_atom": -0.2}, {"order": "spins opposed in all of the Pa–Pa pairs at 7.37 Å and all at 8.59 Å", "energy_meV_per_magnetic_atom": 0.0}, {"order": "parallel spins", "energy_meV_per_magnetic_atom": 0}, {"order": "spins opposed in all of the Pa–Pa pairs at 7.37 Å and none at 8.59 Å", "energy_meV_per_magnetic_atom": 0.1}]}, "structure": {"cell": {"a": 11.278, "b": 9.477, "c": 9.207, "beta": 128.93}, "sites": [["In", "2a", 0, 0, 0], ["In", "4b", 0.0089, 0.3071, 0.3906], ["Pa", "2a", 0.4235, 0, 0.8329], ["Br", "2a", 0.0973, 0, 0.4582], ["Br", "2a", 0.2534, 0, -0.0435], ["Br", "2a", 0.6451, 0, 0.7848], ["Br", "4b", 0.1225, 0.3156, 0.1483], ["Br", "4b", 0.3636, 0.2777, 0.6638]], "relaxed_in": "r²SCAN+rVV10", "starting_structure": "a calculated one from the Alexandria database"}, "ground_state": {"method": "r²SCAN+rVV10", "program": "dft", "energy_above_hull_meV_per_atom": 43}, "notes_on_the_results": {"notes": ["By their coarse meshes of k-points, the list's energies can be several meV off.", "The magnetic order is undecided, since the lowest states are too close to rank with confidence. One of them has opposed spins and no net moment, and the values are for another. The spins lie 7.4 Å or more apart and hardly couple, so they would be paramagnetic at all but the lowest temperatures.", "No state is clearly lower than this one, of those found from six collinear starts. The list's distances and energies, per Pa, are from rougher runs with fewer k-points, on the structure relaxed from parallel spins. With the full k-points, and relaxed only where that promised a gain, the best other state lies 0.1 meV per Pa lower. That is so slight that parallel spins are shown by convention. The list leaves out further states, from +0.1 up."]}}